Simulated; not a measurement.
{"formula": "NaPmMgBr6", "space_group": "P-31c", "property": "band gap", "method": {"name": "HSE06, without phonons or spin–orbit coupling", "program": "our DFT code"}, "notes": ["HSE06's band edges were sought on its k-mesh, at points where the ground state's bands lie at or near their edges, and where its own levels pointed to a narrower gap. So a place that symmetry doesn't fix is usually taken from those bands, and is only rough.", "Real 4f levels can lie within the gap, and absorb light below it.", "Coordinates of k are in the reciprocal axes of the conventional cell.", "The remaining notes are on the crystal's structure and ground state.", "Pm is calculated as trivalent, with its 4f electrons held in the core, so their moment and levels are left out. Its PAW file is pslibrary's, regenerated with an added f projector that was set by agreement with VASP."], "values": {"band_gap_eV": 5.1, "gap_type": "indirect", "valence_top_at": "Γ", "conduction_bottom_at": "near k = (0.67, −0.33, 0.17)", "least_direct_gap_eV": 5.13, "least_direct_gap_at": "Γ"}, "structure": {"cell": {"a": 7.035, "c": 12.82}, "sites": [["Na", "2b", 0, 0, 0], ["Pm", "2c", "1/3", "2/3", 0.25], ["Mg", "2d", "2/3", "1/3", 0.25], ["Br", "12i", 0.021, 0.361, 0.6278]], "relaxed_in": "r²SCAN+rVV10", "starting_structure": "a calculated one from the Alexandria database"}, "ground_state": {"method": "r²SCAN+rVV10", "program": "our DFT code", "energy_above_hull_meV_per_atom": 38, "band_gap_eV": 4.38, "magnetic_order_without_4f_moments": "none"}, "notes_on_the_results": {"on_the_method": {"known_error": "In our tests on ten ionic halides to which it gave 4 to 6 eV, HSE06 was 1.1 to 2.6 eV narrower than the measured band gap."}}, "run_times": {"this_property": ["Our DFT code, HSE06 single point with band energies (18 atoms, 12 k-points, bands at 4 k-points): 1.7 min on 16 vCPUs (AMD EPYC)."]}}